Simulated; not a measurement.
{"formula": "C12H18MnO14S2", "space_group": "P-1", "property": "magnetic ground state among collinear orders", "method": {"name": "r²SCAN+U+rVV10 (U = 1.7 eV on Mn)", "program": "dft", "known_error": "On oxides and halides with a U in our tests, it told rightly whether a magnet has a net moment or is an antiferromagnet in 158 of 184, missed measured ordered moments by 0.3 μB on average, and gave an order to 10 of 11 that really have none. Its competing phases and elements may have used any of our builds. Put on one zero, their energies agreed within 0.13 meV per atom in nine of ten, but about one magnetic run in fifty ended in another state."}, "notes": ["The moments are spins alone, and a site's is that within a sphere whose radius is about 0.4 of its atom's shortest bond.", "In our tests on oxides of divalent Mn or Ni, the gap in r²SCAN with a U was mostly too narrow, by up to 1.8 eV."], "caution": "Some of these results are doubtful; see the notes after them.", "structure": {"cell": {"a": 6.432, "b": 8.048, "c": 9.721, "alpha": 65.9, "beta": 86.64, "gamma": 79.98}, "sites": [["Mn", "1a", 0, 0, 0], ["H", "2i", -0.0042, 0.4672, 0.7415], ["H", "2i", 0.0759, 0.0703, 0.2548], ["H", "2i", 0.1243, 0.0321, 0.7074], ["H", "2i", 0.2422, 0.55, 0.9009], ["H", "2i", 0.3315, 0.1746, 0.0144], ["H", "2i", 0.3053, 0.74, 0.1816], ["H", "2i", 0.2906, 0.1583, 0.4319], ["H", "2i", 0.3227, 0.7155, 0.031], ["H", "2i", 0.3595, 0.1476, 0.8612], ["C", "2i", 0.1257, 0.5429, 0.6997], ["C", "2i", 0.2558, 0.5872, 0.7811], ["C", "2i", 0.3997, 0.7119, 0.5418], ["C", "2i", 0.4133, 0.6847, 0.6925], ["C", "2i", 0.4383, 0.2509, 0.2371], ["C", "2i", 0.4715, 0.2027, 0.5912], ["O", "2i", 0.0248, 0.9754, 0.786], ["O", "2i", 0.2216, 0.7262, 0.1072], ["O", "2i", 0.269, 0.1283, 0.9502], ["O", "2i", 0.2837, 0.1731, 0.3159], ["O", "2i", 0.3116, 0.1374, 0.5741], ["O", "2i", 0.4614, 0.2712, 0.1044], ["O", "2i", 0.4774, 0.8012, 0.2855], ["S", "2i", 0.1917, 0.6207, 0.5147]], "relaxed_in": "r²SCAN+U+rVV10 (U = 1.7 eV on Mn)", "starting_structure": "a measured one from the Crystallography Open Database"}, "values": {"magnetic_order": "ferromagnetic", "kind_of_order_is_decided_in_this_method": false, "net_moment_μB_per_formula_unit": 5.0, "magnetisation_T": 0.13, "site_moments_μB": {"Mn": 4.23}}, "ground_state": {"method": "r²SCAN+U+rVV10", "program": "dft", "energy_above_hull_meV_per_atom": 106}, "notes_on_the_results": {"notes": ["The lowest orders that were compared lie within 1 meV per magnetic atom of each other, so in this method the crystal would order only below about 10 K, if at all, unless other pairs of spins couple more strongly.", "Its volume ends 8% smaller than in the measured structure from which it began. The calculation leaves out thermal and zero-point expansion.", "The magnetic order is undecided, since the lowest states are too close to rank with confidence. One of them has opposed spins and no net moment, and the values are for another.", "This is the lowest state found from 12 collinear starts. With the full k-points, and relaxed only where that promised a gain, the best other state, in which the share of Mn–Mn pairs that are opposed is all at 6.43 Å, none at 8.05 Å and all at 9.72 Å, lies within 0.1 meV per Mn of it."]}}